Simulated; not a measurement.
{"material": "amorphous SiO₂/largely crystalline HfO₂ with an oxide layer of 75% Y and 25% Tl", "family": "dipole layers between amorphous silica and largely crystalline hafnia", "design": {"dopant": "Tl", "codopant": "Y", "share": 75}, "added_cations_1e14_per_cm2": {"Tl": 1.81, "Y": 5.44}, "method": "Learned potentials made this structure. NEP89 quenched the two films, and PET-MAD relaxed them, and then, with every mass set to 25 u, melted the middle of the stack at 5000 K, held it at 3200 K for 4.5 ps, cooled it to 1400 K in 9 ps and then to 100 K, and relaxed it. r²SCAN at 500 eV (PAW, Γ point, dipole correction) then relaxed it for up to 12 steps, towards 0.12 eV/Å. Atoms tagged 0 stayed where the potentials put them, and those tagged 2 moved as one body. The undoped stacks' and crystalline oxides' values were calculated beforehand in the DFT code, with the same PAW files. A threshold shift is the vacuum step of a blank, which is the same stack with a layer of HfO₂, less this stack's.", "check_against_measurements": "This method missed its check: for six elements, differences between mean shifts were 0.32 V off, where 0.25 was allowed and predicting no change gives 0.44. That supports a large change's direction, and not its size. The other quantities are unchecked. No measured shift was compared for Tl. Measured with Y alone, in other stacks: −0.14 V for 0.1 nm of its oxide, and −0.22 V for 0.7 nm (Zheng et al., IEEE Transactions on Electron Devices, 2022).", "limits": "There is no silicon channel, gate metal or fixed charge, and the layer was put at the interface by hand. The potentials have no explicit long-range electrostatics. PET-MAD's energies favour large dipoles more than r²SCAN's do, so it probably exaggerates differences between layers. The slab's free faces can set its gap. The melt's height is fixed by an assumed volume for each oxide, which the added thickness mostly repeats.", "note": "This is one small glass. Its step scatters from glass to glass by 0.6 to 1.2 V, depending on the layer, so only the mean of many is a prediction. A state's shares are as the DFT code divides it among the atoms, and another division would give other shares.", "zero_of_the_shifts": "The blank only adds HfO₂ to HfO₂, which should shift nothing, yet its vacuum step lies 0.26 ± 0.05 V from that of the stack with no layer, for an unknown cause. So the zero of these shifts is unsure by about that much, and those from the blank were mostly more negative than the measured ones.", "threshold_shift_of_all_cells_V": {"mean": -0.614, "standard_error": 0.071, "cells": 126, "mean_from_the_stack_with_no_layer": -0.345}, "r2SCAN": {"vacuum_step_hafnia_less_silica_eV": -1.827, "slab_gap_eV": 3.686, "highest_filled_state_shares": {"O": 0.62, "Si": 0.03, "Hf": 0.0, "Y": 0.02, "Tl": 0.33}, "lowest_empty_state_shares": {"O": 0.4, "Si": 0.0, "Hf": 0.59, "Y": 0.0, "Tl": 0.0}, "threshold_shift_V": 0.183, "largest_force_left_eV_per_angstrom": 0.06, "dopants": {"Tl": {"effective_coordination_number": 5.21, "oxygen_bond_angstrom": 2.828, "share_of_its_oxygens_on_Si": 1.0, "share_of_its_oxygens_on_Hf": 0.18}, "Y": {"effective_coordination_number": 5.27, "oxygen_bond_angstrom": 2.241, "share_of_its_oxygens_on_Si": 0.56, "share_of_its_oxygens_on_Hf": 0.52}}, "Si_O_Si_bridges": 39, "oxygens_on_one_Si": 18, "O_O_bonds": 0}, "structure_from_the_learned_potentials": {"cell_angstrom": [10.5, 10.5, 29.0], "elements": "O O O O O O Si Si Si O O O Si O Si Si Si Si O O O O O Si O O O Si O O Si O O O Si O O O Si O O Si O O O O O Si Si O Si O O O O O Si O O Si O Si O Si Si Si O O Si O O O O Hf Hf O Hf Hf O O Hf O O O Hf O O O O O O O Hf O Hf O O O O O Hf Hf O O O Hf Hf Hf O Hf O Hf O O O Hf O Hf O O O O O Hf O O O O O Hf O O Hf O Hf O O O Hf O O Hf Hf O Y Y O O Y O O O O Tl O Y O O Y Y Tl O", "tags": "110011000000110100011000011101011011011011000001000010111000010101010111122221121222212121222121212221222112111121121212212111122212111111112212111111111111111111", "positions_angstrom": [[8.642, 7.411, 12.245], [3.377, 2.652, 10.855], [2.245, 6.961, 5.853], [9.739, 0.756, 5.066], [9.22, 0.382, 10.932], [6.458, 10.479, 10.411], [4.377, 3.445, 6.634], [8.325, 4.834, 6.415], [2.793, 5.748, 6.781], [3.972, 4.904, 6.002], [1.731, 2.239, 8.704], [9.006, 8.667, 5.394], [5.485, 9.265, 15.106], [7.149, 9.009, 15.098], [6.05, 4.673, 8.642], [7.662, 0.649, 11.415], [5.438, 9.182, 6.471], [8.047, 7.608, 6.191], [8.058, 1.578, 6.837], [1.485, 0.874, 10.911], [3.698, 7.791, 10.566], [2.16, 9.079, 7.604], [0.265, 2.458, 6.643], [9.608, 6.411, 8.426], [4.755, 3.789, 8.195], [7.05, 3.905, 9.623], [3.2, 4.249, 12.963], [0.24, 10.298, 10.996], [3.973, 8.956, 5.795], [8.03, 4.826, 11.872], [6.451, 1.424, 6.715], [7.464, 2.252, 11.518], [3.369, 5.211, 10.481], [10.213, 9.863, 7.273], [9.15, 6.001, 11.626], [10.46, 5.754, 12.56], [1.187, 9.284, 5.196], [5.534, 6.059, 9.337], [7.371, 3.844, 16.356], [9.506, 5.06, 7.527], [9.428, 6.085, 10.006], [3.85, 4.06, 11.515], [5.422, 9.258, 8.114], [1.712, 4.614, 7.253], [3.032, 2.526, 6.521], [6.487, 8.022, 6.064], [5.645, 2.652, 6.003], [3.936, 6.498, 9.636], [9.346, 2.083, 5.977], [3.34, 6.514, 8.094], [2.411, 8.58, 6.068], [6.914, 4.845, 7.262], [5.366, 10.472, 16.217], [8.411, 7.38, 7.8], [0.469, 9.419, 9.689], [0.596, 9.252, 12.17], [2.61, 1.574, 9.945], [0.404, 7.352, 8.197], [8.251, 6.157, 5.478], [1.647, 2.975, 7.275], [6.047, 0.08, 5.911], [1.262, 10.364, 15.106], [5.942, 1.275, 8.248], [6.999, 3.757, 11.227], [10.173, 9.781, 5.652], [5.367, 0.07, 9.143], [8.738, 3.546, 5.493], [3.819, 0.47, 9.585], [0.667, 8.96, 8.217], [5.48, 4.024, 11.72], [10.181, 10.045, 14.751], [5.882, 1.672, 19.465], [0.358, 4.03, 18.006], [2.042, 4.374, 22.401], [9.039, 4.367, 22.407], [0.29, 0.232, 22.11], [0.295, 6.957, 23.503], [7.108, 8.251, 19.747], [5.517, 9.437, 20.16], [7.293, 5.483, 22.123], [9.174, 0.154, 18.584], [7.293, 0.234, 22.117], [5.544, 5.813, 23.934], [0.274, 2.954, 21.919], [3.791, 1.704, 23.502], [5.564, 6.854, 20.066], [2.04, 0.564, 23.92], [0.51, 1.5, 18.623], [5.538, 3.002, 23.887], [2.06, 9.381, 20.228], [2.05, 8.257, 23.866], [3.809, 8.206, 21.914], [0.286, 1.705, 23.502], [9.094, 6.936, 15.66], [3.8, 6.959, 23.502], [8.98, 4.159, 16.304], [9.045, 8.254, 23.88], [7.07, 3.891, 18.011], [2.046, 5.817, 23.926], [2.033, 3.004, 23.869], [5.545, 9.619, 22.398], [0.404, 7.989, 19.828], [9.041, 0.559, 23.927], [3.794, 0.234, 22.108], [5.55, 8.255, 23.877], [7.358, 2.982, 19.841], [5.293, 0.077, 18.313], [5.544, 4.368, 22.41], [2.041, 7.391, 13.86], [3.946, 2.907, 19.659], [9.072, 1.197, 16.829], [5.528, 5.454, 18.527], [5.536, 0.559, 23.925], [2.088, 3.666, 20.246], [2.0, 6.84, 19.798], [7.289, 1.705, 23.509], [1.42, 1.117, 16.168], [9.04, 9.618, 22.4], [7.295, 9.799, 18.299], [9.048, 5.812, 23.931], [3.799, 2.955, 21.921], [3.604, 1.265, 18.58], [3.797, 5.481, 22.118], [0.079, 2.594, 16.592], [3.84, 9.132, 18.152], [5.615, 4.191, 20.274], [0.111, 9.307, 18.297], [9.032, 3.002, 23.885], [7.287, 2.952, 21.924], [2.043, 9.623, 22.394], [8.958, 9.162, 20.257], [0.291, 5.48, 22.117], [3.697, 7.844, 19.757], [8.852, 1.648, 19.863], [0.204, 3.086, 19.808], [9.031, 4.19, 20.294], [1.345, 6.015, 16.105], [4.228, 3.997, 18.12], [10.162, 5.754, 17.048], [9.853, 6.71, 18.714], [0.289, 8.204, 21.917], [7.297, 6.959, 23.509], [7.157, 7.127, 16.073], [7.299, 8.203, 21.919], [1.991, 10.413, 18.068], [8.023, 0.581, 14.94], [1.86, 9.199, 16.118], [4.013, 6.611, 18.04], [2.999, 7.423, 16.233], [4.732, 9.433, 13.719], [7.529, 0.08, 12.896], [6.545, 5.226, 15.956], [2.231, 0.076, 13.858], [6.288, 8.002, 11.824], [0.728, 3.414, 14.98], [1.501, 5.089, 13.907], [5.144, 7.755, 15.688], [7.06, 7.022, 18.027], [10.198, 7.969, 13.695], [2.88, 8.874, 12.523], [3.808, 2.023, 14.645], [7.04, 2.534, 15.521]]}, "structure_after_r2SCAN": {"cell_angstrom": [10.5, 10.5, 29.0], "elements": "O O O O O O Si Si Si O O O Si O Si Si Si Si O O O O O Si O O O Si O O Si O O O Si O O O Si O O Si O O O O O Si Si O Si O O O O O Si O O Si O Si O Si Si Si O O Si O O O O Hf Hf O Hf Hf O O Hf O O O Hf O O O O O O O Hf O Hf O O O O O Hf Hf O O O Hf Hf Hf O Hf O Hf O O O Hf O Hf O O O O O Hf O O O O O Hf O O Hf O Hf O O O Hf O O Hf Hf O Y Y O O Y O O O O Tl O Y O O Y Y Tl O", "tags": "110011000000110100011000011101011011011011000001000010111000010101010111122221121222212121222121212221222112111121121212212111122212111111112212111111111111111111", "positions_angstrom": [[8.589, 7.311, 12.253], [3.356, 2.589, 10.848], [2.245, 6.961, 5.853], [9.739, 0.756, 5.066], [9.194, 0.38, 10.897], [6.427, 10.45, 10.352], [4.377, 3.445, 6.634], [8.325, 4.834, 6.415], [2.793, 5.748, 6.781], [3.972, 4.904, 6.002], [1.731, 2.239, 8.704], [9.006, 8.667, 5.394], [5.35, 8.977, 14.902], [7.002, 8.711, 14.906], [6.05, 4.673, 8.642], [7.621, 0.592, 11.346], [5.438, 9.182, 6.471], [8.047, 7.608, 6.191], [8.058, 1.578, 6.837], [1.448, 0.837, 10.908], [3.659, 7.736, 10.531], [2.16, 9.079, 7.604], [0.265, 2.458, 6.643], [9.608, 6.411, 8.426], [4.755, 3.789, 8.195], [7.027, 3.861, 9.612], [3.162, 4.156, 12.937], [0.197, 10.261, 10.997], [3.973, 8.956, 5.795], [7.975, 4.752, 11.864], [6.451, 1.424, 6.715], [7.396, 2.182, 11.524], [3.352, 5.152, 10.453], [10.213, 9.863, 7.273], [9.082, 5.922, 11.587], [10.41, 5.638, 12.464], [1.187, 9.284, 5.196], [5.529, 6.044, 9.349], [7.152, 3.524, 16.128], [9.506, 5.06, 7.527], [9.371, 6.059, 9.984], [3.821, 4.0, 11.491], [5.422, 9.258, 8.114], [1.712, 4.614, 7.253], [3.032, 2.526, 6.521], [6.487, 8.022, 6.064], [5.645, 2.652, 6.003], [3.924, 6.444, 9.62], [9.346, 2.083, 5.977], [3.34, 6.514, 8.094], [2.411, 8.58, 6.068], [6.914, 4.845, 7.262], [5.206, 10.166, 16.024], [8.411, 7.38, 7.8], [0.457, 9.415, 9.679], [0.496, 9.145, 12.12], [2.575, 1.529, 9.935], [0.404, 7.352, 8.197], [8.251, 6.157, 5.478], [1.647, 2.975, 7.275], [6.047, 0.08, 5.911], [1.14, 10.205, 14.932], [5.942, 1.275, 8.248], [6.954, 3.688, 11.21], [10.173, 9.781, 5.652], [5.332, 0.07, 9.112], [8.738, 3.546, 5.493], [3.782, 0.441, 9.546], [0.667, 8.96, 8.217], [5.442, 3.979, 11.702], [10.049, 9.94, 14.589], [5.676, 1.295, 19.228], [0.167, 3.696, 17.776], [1.818, 3.95, 22.15], [8.816, 3.944, 22.156], [0.067, -0.191, 21.859], [0.072, 6.534, 23.252], [6.908, 7.855, 19.485], [5.296, 9.03, 19.908], [7.07, 5.059, 21.872], [8.964, -0.2, 18.376], [7.07, -0.19, 21.866], [5.321, 5.39, 23.683], [0.051, 2.531, 21.668], [3.568, 1.281, 23.252], [5.352, 6.461, 19.795], [1.817, 0.141, 23.669], [0.292, 1.123, 18.461], [5.315, 2.578, 23.636], [1.847, 8.993, 19.986], [1.827, 7.834, 23.615], [3.586, 7.783, 21.663], [0.063, 1.282, 23.251], [8.912, 6.657, 15.484], [3.577, 6.536, 23.251], [8.75, 3.866, 16.102], [8.822, 7.831, 23.629], [6.835, 3.508, 17.768], [1.823, 5.394, 23.675], [1.81, 2.58, 23.618], [5.322, 9.196, 22.147], [0.183, 7.622, 19.582], [8.818, 0.136, 23.676], [3.571, -0.19, 21.857], [5.327, 7.832, 23.626], [7.137, 2.608, 19.598], [5.083, -0.296, 18.11], [5.321, 3.945, 22.159], [1.959, 7.185, 13.742], [3.732, 2.54, 19.415], [8.862, 0.919, 16.676], [5.302, 5.078, 18.239], [5.313, 0.136, 23.674], [1.871, 3.298, 20.014], [1.781, 6.475, 19.49], [7.066, 1.282, 23.258], [1.321, 0.909, 16.034], [8.818, 9.195, 22.149], [7.093, 9.428, 18.075], [8.825, 5.388, 23.68], [3.576, 2.531, 21.67], [3.397, 0.878, 18.395], [3.574, 5.058, 21.867], [-0.114, 2.294, 16.365], [3.617, 8.76, 17.885], [5.389, 3.81, 20.02], [-0.112, 8.94, 18.055], [8.809, 2.579, 23.634], [7.064, 2.529, 21.673], [1.82, 9.2, 22.143], [8.746, 8.782, 20.023], [0.068, 5.056, 21.866], [3.49, 7.456, 19.483], [8.613, 1.269, 19.664], [-0.011, 2.732, 19.57], [8.804, 3.817, 20.046], [1.134, 5.771, 15.921], [3.989, 3.616, 17.866], [9.951, 5.435, 16.839], [9.589, 6.346, 18.516], [0.066, 7.781, 21.666], [7.074, 6.536, 23.258], [6.964, 6.794, 15.816], [7.076, 7.78, 21.668], [1.771, 10.068, 17.881], [7.838, 0.305, 14.803], [1.627, 8.954, 15.893], [3.814, 6.249, 17.752], [2.809, 7.184, 15.985], [4.636, 9.217, 13.507], [7.439, -0.099, 12.762], [6.299, 4.898, 15.758], [2.156, -0.082, 13.73], [6.28, 7.972, 11.635], [0.462, 3.143, 14.751], [1.36, 4.838, 13.792], [4.969, 7.468, 15.44], [6.855, 6.667, 17.761], [10.145, 7.799, 13.671], [2.765, 8.691, 12.392], [3.785, 1.797, 14.459], [6.82, 2.231, 15.269]]}, "run_times": ["melt and quench of 2 cells with the learned potential PET-MAD, 64 runs (162 atoms): 1,993 to 5,493 s each on 4 vCPUs (AMD EPYC, Intel Xeon).", "r²SCAN relaxation, 126 runs (162 atoms): 98 to 1,571 s each on 16 vCPUs (AMD EPYC, Intel Xeon).", "HSE06 single point, 3 runs (162 atoms): 834 to 1,563 s each on 16 vCPUs (Intel Xeon)."]}